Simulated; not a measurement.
{"property": "core-level binding energies and their shifts (XPS)", "surface": "4H-SiC(0001), with one H on each top Si atom", "species": "O3 (ozone), after a reaction on the surface. It is split into OH (with H from the slab, bonded to the surface's Si) and HO2 (with H from the slab, bonded to the surface's Si). Within the adsorbate 1 O–O bond opened. Within the slab 2 Si–H bonds opened.", "structure_from": "r²SCAN+rVV10 in our DFT code relaxed it, after a search with a learned potential. That search was for the whole adsorbate and met this product on the way, so other products may lie lower, and the barrier to it wasn't calculated. In that functional it lies at -7.63 eV from the clean slab and the free adsorbate.", "series": ["Core levels of the products of the adsorption of oxidants on 4H-SiC(0001), with one H on each top Si atom, changing the oxidant", "Core levels of the products of the adsorption of O3 on the H-ended close-packed faces of group IV, changing the crystal"], "slab": "The slab was cut from the bulk crystal, with 4 bilayers and an H-capped back. The lowest bilayer and its H are held. Here its cell has 48 C, 48 Si, 24 H and 3 O in all, on 0.98 nm², which makes 1.02 of the added species per nm². It ends on a hexagonally stacked bilayer, which is one of this polytype's two sorts of terrace.", "definition": "A binding energy is the energy that takes one electron out of that atom's core shell, with the other electrons relaxed and the nuclei held, as in the main line of an X-ray photoelectron spectrum (XPS). It counts from the clean face's vacuum level, with the substrate's own lines held where they are on the clean face, as spectra are aligned in practice. A measured spectrum counts from the sample's Fermi level, and so lies several eV lower, so it's the distances between the lines here, the substrate's included, that compare with one. A shift is this line less the other, so that a positive one is a higher binding energy. Its initial-state part is the change in the depth of the shell's Kohn–Sham level without a hole, and its final-state part is the rest, which is negative where the hole is better screened. Satellites, multiplets and vibrations are left out.", "method": "Plane-wave PAW DFT in VASP 6.6.1, in r²SCAN, HSE06 and PBEsol, all on that one structure, with a cutoff of 450 eV, real-space projectors, Gaussian smearing of 0.05 eV, the Γ point, and the Coulomb kernel cut off across the vacuum. The PAW files are C, Si_GW, H and O. Each energy is the difference of two self-consistent total energies, with and without the hole (ΔSCF). The hole is spherical and has no spin, and the rest of the core is frozen. The runs have no spin. The electron leaves the slab. Our own classical correction turns the thin slab, with a hole in every cell, into a thick solid with one hole. It treats the hole as a charge in a layered dielectric (after Komsa and Pasquarello, Phys. Rev. Lett. 110, 095505, 2013), whose permittivity is the slab's own answer to a field in r²SCAN. With a hole the bands' fillings are held, with few or no empty bands, so VASP's warnings of too few bands and of their order are expected. The energy is minimised until a step gains under 3 meV, or for at most 16 steps (twice, if those still gain over 30), in PBEsol from the ground state's orbitals, and then in each other functional from the last one's. That aims at the state which grows out of the ground state, though where the hole pulls an empty level down, electrons can drift into it. Charges are Bader's, from critic2, and count the hole's own. They're only a rough guide to a shift, since a hole makes its atom's basin swell, and the border between two atoms of one element moves easily. So a species' gain of Bader electrons overstates what the hole draws from the slab, most of all where its atom is bonded to the surface. A bond here is a distance within about 0.4 Å of the sum of two covalent radii.", "scale": "The calculation gives only differences, so each functional is made to match one measured line of each element, which no shift depends on: O 1s at 539.9 eV in H2O gas (as given by Ozaki et al., 2016); Si 2p3/2 at 107.1 eV in SiH4 gas (our estimate from the 107.3 eV that Ozaki et al., 2016 give for Si 2p, which we take for the doublet's centre); C 1s at 290.84 eV in CH4 gas (as given by Wang and Chong, 2025).", "known_errors": "Our lab check was on bare and ended faces of Si, Ge, diamond and SiC, small organic molecules on Si and Ge, and bare III–V faces. r²SCAN missed 31 measured shifts between two lines of one element in one sample by 0.12 eV on average, or 25% of their mean size (HSE06 by 0.12 eV and PBEsol by 0.14 eV), and by 0.6 at most, and had the right sign in 24 of the 25 of 0.2 eV or more. It missed 6 distances between lines of unlike elements by 0.17 eV on average, or 0.06% (HSE06 by 0.16 eV and PBEsol by 0.24 eV), and by 0.3 at most. In a change of those from one species or surface to another it missed by 0.23 eV, or 25% of the changes' mean size. That met our own marks. On the molecules by which we chose the PAW files, r²SCAN's shifts differed on average from those of all-electron PySCF, whose whole core relaxes, by 0.03 eV for O (2%; 8 molecules; 0.05 eV in the final-state part alone), 0.18 eV for Si (7%; 6 molecules; 0.11 eV in the final-state part alone) and 0.05 eV for C (1%; 10 molecules; 0.03 eV in the final-state part alone). In tests on a few insulators and semiconductors, a line moved by 0.03 eV on average and 0.16 at most with the holes twice as far apart, at the same coverage (21 holes, in PBEsol); by 0.03 eV on average and 0.10 at most with a thicker slab (9 holes, in PBEsol); by 0.01 eV on average and 0.08 at most with a finer k-mesh (15 holes, in PBEsol); by 0.03 eV on average and 0.13 at most with a cutoff of 600 eV and exact projectors (9 holes, in r²SCAN). Between our thin slabs of one compound, the distance of the substrate's own lines from each other varies by up to about 0.4 eV (0.7 in SrTiO₃). No shift of a surface species from a free molecule was checked against measurements, and such a one also has the error of the face's vacuum level. The lines are for this coverage, and include the field of the species in the other cells. In three PBEsol tests outside metals, a quarter of the coverage moved a line by 0.14 to 0.37 eV, or 14 to 27% of the species' change to the vacuum level. A line also depends on its structure: bonds 0.02 Å shorter moved one molecule's Hf 4f by 0.22 eV.", "substrate": {"about": "Its own lines are of a hole on one atom near the clean slab's middle, which is only 4 Å under its outermost atoms, moved by their initial-state shifts to the mean of that element's atoms there.", "binding_energy_eV": {"Si 2p3/2": {"r²SCAN": 105.63, "HSE06": 105.64, "PBEsol": 105.58}, "C 1s": {"r²SCAN": 287.96, "HSE06": 288.04, "PBEsol": 288.17}}, "electronic_permittivity_in_the_slab's_middle_in_r²SCAN": 6.7, "change_of_the_vacuum_level_from_the_clean_face's_in_r²SCAN_eV": -0.1}, "lines": [{"line": "O 1s", "atom": "O1", "which_is": "O in HO2, bonded to O, and to Si of the surface", "atoms_like_it_with_itself": 1, "bond_lengths_ang": {"O": [1.46], "surface Si": [1.69]}, "hydrogen_bonds": ["accepted from O, 2.07 Å from the H"], "height_over_the_clean_face's_outermost_heavy_atom_ang": 1.6, "doubt": "Its energy was slow to settle, probably as electrons drifted into a level that the hole pulls down. So every functional's value may include some or all of that transfer, and a measured line may be split, or lie higher. ", "binding_energy_eV": {"r²SCAN": 538.17, "HSE06": 538.25, "PBEsol": 538.2}, "shifts": [{"from": "free O3's O bonded to O", "eV": {"r²SCAN": -3.58, "HSE06": -3.5, "PBEsol": -3.57}, "initial-state_part_in_r²SCAN_eV": -1.11, "final-state_part_in_r²SCAN_eV": -2.47}], "in_r²SCAN": {"bader_charge_without_and_with_the_hole_e": [-0.84, -0.47], "species'_gain_of_bader_electrons_with_the_hole": 0.34, "correction_for_the_hole's_images_already_included_eV": 3.14}}, {"line": "O 1s", "atom": "O2", "which_is": "O in OH, bonded to H, and to Si of the surface", "atoms_like_it_with_itself": 1, "bond_lengths_ang": {"H": [0.97], "surface Si": [1.64]}, "hydrogen_bonds": ["donated to O, 2.07 Å from the H"], "height_over_the_clean_face's_outermost_heavy_atom_ang": 1.6, "binding_energy_eV": {"r²SCAN": 536.95, "HSE06": 536.86, "PBEsol": 536.9}, "shifts": [{"from": "free O3's O bonded to O", "eV": {"r²SCAN": -4.8, "HSE06": -4.89, "PBEsol": -4.87}, "initial-state_part_in_r²SCAN_eV": -3.01, "final-state_part_in_r²SCAN_eV": -1.79}], "in_r²SCAN": {"bader_charge_without_and_with_the_hole_e": [-1.45, null], "species'_gain_of_bader_electrons_with_the_hole": 0.21, "correction_for_the_hole's_images_already_included_eV": 3.18}}, {"line": "O 1s", "atom": "O3", "which_is": "O in HO2, bonded to H and O", "atoms_like_it_with_itself": 1, "bond_lengths_ang": {"H": [0.97], "O": [1.46]}, "height_over_the_clean_face's_outermost_heavy_atom_ang": 2.3, "doubt": "Its energy was slow to settle, probably as electrons drifted into a level that the hole pulls down. So every functional's value may include some or all of that transfer, and a measured line may be split, or lie higher. ", "binding_energy_eV": {"r²SCAN": 538.65, "HSE06": 538.81, "PBEsol": 538.63}, "shifts": [{"from": "free O3's O bonded to O", "eV": {"r²SCAN": -3.1, "HSE06": -2.94, "PBEsol": -3.15}, "initial-state_part_in_r²SCAN_eV": -0.75, "final-state_part_in_r²SCAN_eV": -2.35}], "in_r²SCAN": {"bader_charge_without_and_with_the_hole_e": [-0.62, -0.43], "species'_gain_of_bader_electrons_with_the_hole": 0.39, "correction_for_the_hole's_images_already_included_eV": 3.2}}, {"line": "Si 2p3/2", "atom": "Si4", "which_is": "surface Si bonded to 3 C, and to O of the species", "atoms_like_it_with_itself": 2, "bond_lengths_ang": {"C": [1.87, 1.88, 1.88], "species O": [1.64]}, "height_over_the_clean_face's_outermost_heavy_atom_ang": 0.0, "binding_energy_eV": {"r²SCAN": 105.92, "HSE06": 105.92, "PBEsol": 105.83}, "shifts": [{"from": "the substrate's own line", "eV": {"r²SCAN": 0.29, "HSE06": 0.28, "PBEsol": 0.25}, "initial-state_part_in_r²SCAN_eV": -0.09, "final-state_part_in_r²SCAN_eV": 0.38}], "in_r²SCAN": {"bader_charge_without_and_with_the_hole_e": [2.89, 2.14], "range_of_the_like_atoms'_initial-state_shifts_from_this_one_eV": [0.0, 0.28], "correction_for_the_hole's_images_already_included_eV": 2.97}}], "agreement_of_the_functionals": {"shifts_whose_sign_they_agree_on": 4, "shifts_whose_sign_they_disagree_on": 0, "their_mean_span": "0.10 eV, or 4% of the shifts' mean size"}, "clean_face's_top_atoms'_binding_energies_in_r²SCAN_eV": ["Si bonded to H and 3 C, 0.0 Å deep: 105.52"], "structure": {"about": "In Å, with z along the outward normal. The atoms with lines are numbered, and the rest of the species and the slab's nearest atoms follow.", "cell_ang": [[10.652, 0.0, 0.0], [-5.326, 9.225, 0.0], [0.0, 0.0, 22.0]], "atoms": ["O1 0.00 0.00 0.00", "O2 2.43 -1.51 0.02", "O3 -1.27 -0.02 0.72", "Si4 2.34 -1.54 -1.61", "H -1.27 0.87 1.09", "H 1.66 -1.15 0.48", "Si -0.32 0.00 -1.66", "C 4.10 -1.54 -2.23", "C 1.45 0.00 -2.24", "C 1.44 -3.07 -2.23", "H -3.09 1.61 -0.13", "H -3.08 -1.61 -0.13", "H -0.34 3.08 -0.12", "H 2.35 1.56 -0.13", "H -0.34 -3.10 -0.12", "C -1.23 -1.53 -2.21", "C -1.23 1.53 -2.21", "H 5.00 0.01 -0.12", "H 5.02 -3.09 -0.13", "Si 4.98 0.00 -1.61", "Si 4.10 -1.54 -4.12", "Si 4.99 -3.08 -1.61", "Si 1.44 0.00 -4.13", "Si 1.44 -3.07 -4.12", "Si 2.32 -4.61 -1.62", "Si 2.33 1.54 -1.61", "Si -0.34 -3.08 -1.61", "H 2.31 -4.64 -0.13", "C 2.32 -1.54 -4.76", "Si -3.02 -1.55 -1.61"]}, "run_times": ["the ground state of a slab in VASP, in PBEsol and then r²SCAN and then HSE06, with its answer to a field (123 atoms): 888 s on 16 vCPUs (AMD EPYC).", "a core hole of a slab in VASP, in PBEsol and then r²SCAN and then HSE06, 4 runs (123 atoms): 406 to 703 s each on 16 vCPUs (AMD EPYC)."]}